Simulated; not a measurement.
{"formula": "Na2CaMg(PO4)2", "space_group": "P2_1/c", "property": "band gap", "method": {"name": "HSE06, without phonons or spin–orbit coupling, but for the values that name the coupling", "program": "dft"}, "notes": ["Coordinates of k are in the reciprocal axes of the conventional cell."], "structure": {"cell": {"a": 9.085, "b": 5.184, "c": 13.395, "beta": 91.21}, "sites": [["Na", "4e", 0.0785, 0.2174, 0.387], ["Na", "4e", 0.4124, 0.219, 0.0861], ["Ca", "4e", 0.2784, 0.6843, 0.2512], ["Mg", "4e", 0.2441, 0.7392, 0.996], ["P", "4e", 0.0884, 0.2236, 0.1254], ["P", "4e", 0.4221, 0.2287, 0.3646], ["O", "4e", 0.0768, 0.6851, 0.399], ["O", "4e", 0.1084, 0.1529, 0.7281], ["O", "4e", 0.1561, 0.0952, 0.5478], ["O", "4e", 0.1677, 0.543, 0.6197], ["O", "4e", 0.3259, 0.5121, 0.8792], ["O", "4e", 0.3546, 0.0381, 0.9195], ["O", "4e", 0.4352, 0.203, 0.7544], ["O", "4e", 0.4223, 0.6791, 0.0904]], "relaxed_in": "r²SCAN", "starting_structure": "a measured one from the Crystallography Open Database"}, "values": {"band_gap_eV": 7.18, "gap_type": "direct", "valence_top_at": "Γ", "conduction_bottom_at": "Γ", "least_direct_gap_eV": 7.18, "band_gap_with_spin_orbit_eV": 7.18}, "ground_state": {"method": "r²SCAN", "program": "dft", "energy_above_hull_meV_per_atom": 0, "band_gap_eV": 6.12, "magnetic_order": "none"}, "notes_on_the_results": {"notes": ["The valence bands are as high at a point near k = (0.38, 0.38, 0.22), to within 0.01 eV.", "Spin–orbit coupling doesn't change the gap in r²SCAN on this structure, and so is taken not to change HSE06's."], "on_the_method": {"known_error": "In our tests on 19 crystals other than halides to which it gave over 6 eV, HSE06 missed the measured gap, mostly an edge of absorption, by 0.65 eV on average, and was usually too narrow."}}, "run_times": {"this_property": ["HSE06 single point with band energies (56 atoms, 8 k-points, bands at 6 k-points): 57 s on 16 vCPUs (AMD EPYC).", "r²SCAN+SOC single point with band energies (56 atoms, 16 k-points, with a search for the band edges over many further k-points): 44 s on 16 vCPUs (AMD EPYC).", "Together these used 27 vCPU-minutes.", "Of these, the runs added for a study of the band edges with spin–orbit coupling (methods run: r²SCAN+SOC) used 12 vCPU-minutes.", "A calculation may also rest on runs that weren't added for it."]}}